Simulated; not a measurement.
{"formula": "CaIn2F8", "space_group": "C2/m", "property": "quasiparticle band gap", "method": {"name": "G₀W₀ from r²SCAN, without phonons or spin–orbit coupling, but for the values that name the coupling", "program": "dft", "known_error": "In our tests on 11 crystals to which it gave over 7 eV, G₀W₀ from r²SCAN missed the measured band gap by 0.45 eV on average and by up to 0.9, and was too wide in all five oxides and too narrow in three of four fluorides."}, "notes": ["For the gap with spin–orbit coupling, each band edge is moved as the coupling moves it in r²SCAN.", "Excitons absorb light below this gap: in our calculations on halides by 0.1 eV in a network with a narrow gap, as in PbI₂, and by 0.5 to 2.3 eV where the gap is wide or the complexes are separate, as in NaCl, LiF and Cs₂TiBr₆.", "The DFT code gives the quasiparticle levels, and our own scripts extrapolate them in plane waves and k-points and interpolate them onto a denser mesh of k-points.", "Coordinates of k are in the reciprocal axes of the conventional cell."], "caution": "Some of these results are doubtful; see the notes after them.", "structure": {"cell": {"a": 8.886, "b": 6.689, "c": 5.512, "beta": 103.21}, "sites": [["Ca", "2a", 0, 0, 0], ["In", "4i", 0.3192, 0, 0.5561], ["F", "4i", 0.1883, 0, 0.811], ["F", "4i", 0.438, 0, 0.2683], ["F", "8j", 0.1433, 0.1921, 0.3206]], "relaxed_in": "r²SCAN", "starting_structure": "a calculated one from the Alexandria database"}, "values": {"band_gap_eV": 9.01, "gap_type": "indirect, but nearly direct", "valence_top_at": "near k = (0, 0.33, 0.14)", "conduction_bottom_at": "Γ", "least_direct_gap_eV": 9.03, "least_direct_gap_at": "Γ", "numerical_error_eV": 0.13, "quasiparticle_weight_at_valence_top": 0.79, "quasiparticle_weight_at_conduction_bottom": 0.88, "gap_between_the_same_states_in_r²SCAN_eV": 5.47, "gap_between_the_same_states_with_bare_exchange_eV": 17.1, "band_gap_with_spin_orbit_eV": 9.02, "gap_type_with_spin_orbit": "direct, or nearly so", "valence_top_with_spin_orbit_at": "Γ", "least_direct_gap_with_spin_orbit_eV": 9.02}, "ground_state": {"method": "r²SCAN", "program": "dft", "energy_above_hull_meV_per_atom": 33, "band_gap_eV": 5.46, "magnetic_order": "none"}, "notes_on_the_results": {"notes": ["Other k-points, in another valley or along a flat band, lie so near an edge in energy that whether the gap is direct is too close to tell. Taken at face value, the valence band is 0.02 eV lower at Γ than at a point near k = (0, 0.33, 0.14).", "In r²SCAN the valence-band top is at Γ, where G₀W₀'s band is too near its own top to tell which is higher.", "On 48 k-points, with the screening and the empty bands cut off at 100 eV, G₀W₀'s gap is an unconverged 8.45 eV. Extrapolating the mesh, from 18 and 48 points, changes that by −0.01 eV. Extrapolating the basis, by runs with harder PAW files and cutoffs of up to 260 eV on a coarser mesh, and by a remainder that is fitted to higher cutoffs in small cells, changes it by +0.57 eV. An edge lies between the mesh's points, where the correction is interpolated. The numerical error is about ±0.13 eV, mostly from the basis.", "Leaving out phonons usually makes so wide a gap wider than the real one, but G₀W₀ itself can fall short here, and the two errors then partly cancel: against measured gaps with the phonons' narrowing removed, G₀W₀ from r²SCAN was 0.3 eV too narrow in MgO and 0.9 in LiF.", "Spin–orbit coupling changes r²SCAN's gap by under 0.02 eV."]}, "run_times": {"this_property": ["G₀W₀@r²SCAN quasiparticle energies with their ground state, 4 runs (11 atoms): from 12 s (6 k-points, 408 bands, 100 eV screening cutoff) to 43 s (6 k-points, 822 bands, 165 eV screening cutoff) on 4 vCPUs (Intel Xeon), summing to 1.8 min.", "G₀W₀@r²SCAN quasiparticle energies with their ground state, 2 runs (11 atoms): 14 s (48 k-points, 408 bands, 100 eV screening cutoff) and 18 s (6 k-points, 1,572 bands, 260 eV screening cutoff) on 16 vCPUs (AMD EPYC).", "r²SCAN single point with band energies, 2 runs (11 atoms, 60 k-points): 10 s (bands at 1 k-point) and 12 s (bands at 17 k-points) on 4 vCPUs (Intel Xeon).", "r²SCAN+SOC single point with band energies (11 atoms, 60 k-points, with a search for the band edges over many further k-points): 9 s on 16 vCPUs (AMD EPYC).", "Together these used 19 vCPU-minutes."]}}